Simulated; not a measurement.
{"formula": "SrEu(CN2)Br2", "space_group": "Cm", "property": "magnetic ordering temperature, exchange couplings and magnons", "method": {"name": "r²SCAN+U (U = 5.4 eV on Eu) linear response, with a classical Monte Carlo", "program": "The DFT code and UppASD 6.0.2", "known_error": "It gave 0.5 to 2.9 times the measured one, and came within a quarter for none."}, "notes": ["These values belong to the calculated collinear order, which may well not be the real one, and another order would have others.", "The spins are turned slightly, with all the electrons free to relax, and the energy is mapped on E = −Σ J e·e over pairs of unit vectors, so a positive J favours parallel spins.", "The Curie–Weiss temperature is much rougher than an ordering temperature, and can have the wrong sign where couplings compete.", "A coupling's neighbours are the number of such pairs that an atom of its first site has, on average.", "With the same couplings, quantum spins S would have mean-field and Curie–Weiss temperatures (S + 1)/S times as large as these classical ones.", "The model leaves out the spins' dipolar energy, which matters where they order at a few kelvin.", "With a U the couplings and magnons may still be too strong. Classical spins order too low, which can hide that in the temperature.", "The remaining notes are on the crystal's structure and ground state.", "r²SCAN can make the volume of a compound of divalent Eu 5% too small.", "r²SCAN puts europium's filled 4f states too high, so the real gap may be much wider than r²SCAN's.", "r²SCAN can choose the wrong magnetic order, or give one to a crystal that really has none."], "caution": "The crystal's structure or ground state is in some doubt; see the notes after the results.", "structure": {"cell": {"a": 9.924, "b": 4.312, "c": 7.496, "beta": 97.33}, "sites": [["Sr", "2a", 0, 0, 0], ["Eu", "2a", 0.3622, 0, 0.5709], ["C", "2a", 0.6807, 0, 0.7833], ["N", "2a", 0.5664, 0, 0.8305], ["N", "2a", 0.7951, 0, 0.7359], ["Br", "2a", 0.0528, 0, 0.4387], ["Br", "2a", 0.3104, 0, 0.1374]], "relaxed_in": "r²SCAN", "starting_structure": "a calculated one from the Open Quantum Materials Database"}, "values": {"curie_temperature_K": 3.4, "mean_field_temperature_K": 5.2, "curie_weiss_temperature_K": 5.2, "model_keeps_the_order": true, "magnon_bandwidth_meV": 0.58, "spin_wave_stiffness_meV_Å2": 1.4, "exchange_stiffness_pJ_per_m": 0.02, "mean_spins_with_what_they_induce_μB": {"Eu": 7.0}, "chief_couplings": [{"pair": "Eu–Eu", "distance_Å": 4.31, "neighbours": 2, "J_meV": 0.23}, {"pair": "Eu–Eu", "distance_Å": 5.41, "neighbours": 4, "J_meV": 0.2}, {"pair": "Eu–Eu", "distance_Å": 7.5, "neighbours": 2, "J_meV": 0.03}]}, "ground_state": {"method": "r²SCAN", "program": "dft", "energy_above_hull_meV_per_atom": 1, "magnetic_order": "ferromagnetic", "kind_of_order_is_decided_in_this_method": false}, "notes_on_the_results": {"notes": ["Europium's couplings are weak, so they can be sensitive to the PAW data, to the U, and to the orbitals on which that acts, which here are orthogonalised pseudo-atomic ones.", "In this calculation it is an insulator.", "All of one atom's couplings add up to: Eu +1.34 meV. The model fades them out between 7 and 14 Å, and each sum is of the faded ones, though the chief couplings are given whole.", "In the model this order is stable against every small turn, so no spiral, canting or other order lies lower.", "The magnons are from linear spin-wave theory without anisotropy. Their stiffness is the geometric mean of three principal values that run from 0.56 to 2.9 meV Å².", "The response is on a k-mesh of 144 points, with a smearing of 0.05 eV.", "The remaining notes are on the crystal's structure and ground state.", "The magnetic order is undecided, since the lowest states are too close to rank with confidence.", "The gap depends on the order: in r²SCAN and on the same k-points, another state, with opposed spins and no net moment, has a gap that is 0.09 eV wider."]}, "run_times": {"this_property": ["r²SCAN+U single point (7 atoms, 98 k-points, spin-polarised, light settings): 15 s on 4 vCPUs (Intel Xeon).", "r²SCAN+U single point with exchange couplings (7 atoms, 144 k-points, spin-polarised): 14 min on 4 vCPUs (Intel Xeon).", "UppASD, classical Heisenberg Monte Carlo temperature scan with the model's ground state and spin waves (1 spin and 35 couplings per cell, supercells of some thousands of spins): 2.0 min on 2 vCPUs (AMD EPYC).", "Together these used 61 vCPU-minutes."]}}